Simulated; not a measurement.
{"formula": "Tl2FePuO8", "space_group": "P-1", "property": "relaxed structure and formation energy", "method": {"name": "r²SCAN", "program": "dft", "known_error": "On compounds of Pa to Cm in our tests, with or without rVV10, it missed over 50 measured formation enthalpies by 0.07 to 0.08 eV per atom and 147 volumes by 2.2% on average."}, "notes": ["The values with spin–orbit coupling rest on a further run, with no atom moved and the spins started along c. All the others leave it out. With Pa to Cm we haven't tested the coupling's effect on the formation energy against measurement, and it can differ much between functionals and between programs.", "The hull is built from a list of measured and predicted phases of these elements, in the same method. Most of those were relaxed by a learned potential and then loosely by DFT, which in a few left the potential's cell as it was.", "In our tests the cohesive energies of 22 transition metals missed by 0.4 eV per atom on average, and a compound carries its elements' errors in proportion.", "In our tests the cohesive energies of Th to Cm missed by up to 1 eV per atom.", "Without spin–orbit coupling, which lowers free atoms of Tl, Pb, Bi and Po, the cohesive energy is too high.", "The density takes Pu's mass number as 244.", "A label such as O1 counts that element's sites, in the structure's order.", "Our list of phases has no other structure of this formula, so none was compared.", "A partly filled 5f shell has several states in r²SCAN, and a calculation can end in one that is up to 0.1 eV per atom above the lowest, with another gap and another ranking of the magnetic orders.", "The moments on plutonium are the spins alone, without the orbital moment, which opposes the spin and is usually as large or larger. The real moments on plutonium, and their order, may be quite different, or they may vanish.", "Plutonium has no stable isotope, so this crystal is radioactive.", "Its two gaps alone don't show whether spin–orbit coupling has inverted the bands.", "With spin–orbit coupling a gap in r²SCAN is usually too narrow, unless the bands are inverted, so it needn't be nearer the real one than the gap without.", "r²SCAN can choose the wrong magnetic order, or give one to a crystal that really has none."], "caution": "Some of these results are doubtful; see the notes after them.", "values": {"formation_energy_eV_per_atom": -1.466, "energy_above_hull_meV_per_atom": 114, "cohesive_energy_eV_per_atom": 4.37, "band_gap_eV": 0.32, "gap_is_direct": false, "least_direct_gap_eV": 0.34, "density_g_per_cm3": 8.57, "volume_Å3_per_atom": 13.51, "magnetic_order": "ferromagnetic", "kind_of_order_is_decided_in_this_method": false, "net_moment_μB_per_formula_unit": 6.0, "formation_energy_with_spin_orbit_eV_per_atom": -1.487, "band_gap_with_spin_orbit_eV": 0.22, "dimensions_of_bonding": 3, "is_polar": false, "nearest_neighbours_Å": {"Fe–O": 1.82, "Pu–O": 1.88, "Tl–O": 2.14}, "neighbours": {"Tl": "6 O (5 at 2.14 to 2.27 and 1 at 2.58 Å)", "Fe": "6 O (2 at 1.82, 2 at 1.88 and 2 at 2.31 Å) [FeO₆ octahedron, uneven bonds, angles 76 to 104°]", "Pu": "6 O (2 at 1.88, 2 at 2.07 and 2 at 2.26 Å) [PuO₆ octahedron, uneven bonds, angles 76 to 104°]", "O1": "1 Fe at 1.82 Å, 1 Pu at 2.26 Å and 1 Tl at 2.27 Å", "O2": "1 Pu at 1.88 Å, 1 Fe at 2.31 Å and 1 Tl at 2.58 Å", "O3": "1 Fe at 1.88 Å and 2 Tl at 2.14 and 2.27 Å", "O4": "1 Pu at 2.07 Å and 2 Tl at 2.16 and 2.22 Å"}, "shortest_distances_of_other_pairs_Å": {"Tl–Tl": 3.18, "Fe–Pu": 3.27, "Tl–Fe": 3.64, "Tl–Pu": 3.79}, "lowest_mixture_of_other_formulas": [{"formula": "Tl2O3", "space_group": "Ia-3", "share_of_atoms": 0.417, "formation_energy_eV_per_atom": -0.783, "structure_is_from": "the Materials Project"}, {"formula": "FeO2", "space_group": "P4_2/mnm", "share_of_atoms": 0.25, "formation_energy_eV_per_atom": -1.422, "structure_is_from": "our own calculations"}, {"formula": "PuO2", "space_group": "Fm-3m", "share_of_atoms": 0.25, "formation_energy_eV_per_atom": -3.581, "structure_is_from": "the Materials Project"}, {"formula": "O2", "space_group": "C2/m", "share_of_atoms": 0.083, "formation_energy_eV_per_atom": -0.028, "structure_is_from": "the Materials Project"}], "energy_above_that_mixture_meV_per_atom": 114}, "structure": {"cell": {"a": 4.942, "b": 5.05, "c": 6.55, "alpha": 86.9, "beta": 84.73, "gamma": 85.5}, "sites": [["Tl", "2i", 0.4606, 0.4805, 0.7633], ["Fe", "1a", 0, 0, 0], ["Pu", "1b", 0, 0, 0.5], ["O", "2i", 0.191, 0.1365, 0.7724], ["O", "2i", 0.1996, 0.1549, 0.2714], ["O", "2i", 0.2522, 0.7027, 0.0077], ["O", "2i", 0.2709, 0.6656, 0.4908]], "relaxed_in": "r²SCAN", "before_relaxation": {"source": "a calculated one from the Alexandria database", "space_group": "P-1", "cell": {"a": 5.09, "b": 5.133, "c": 6.669, "alpha": 86.51, "beta": 86.25, "gamma": 84.37}, "sites": [["Tl", "2i", 0.4564, 0.4575, 0.7656], ["Fe", "1a", 0, 0, 0], ["Pu", "1b", 0, 0, 0.5], ["O", "2i", 0.164, 0.1499, 0.7561], ["O", "2i", 0.1917, 0.177, 0.2962], ["O", "2i", 0.2755, 0.7106, 0.0023], ["O", "2i", 0.2913, 0.6925, 0.4996]]}}, "notes_on_the_results": {"notes": ["DFT reaches this structure both by itself and after a learned potential has taken the relaxation's first steps. No distortion of lower symmetry was looked for, except any that an order of spins or orbitals brings, so the crystal may be unstable against one.", "Another state ties with parallel spins, which are shown by convention.", "Through its 6 O, Tl shares edges with 2 Tl, and corners with 4 Fe and 4 Pu. Through its 6 O, Fe shares edges with 2 Pu, and corners with 8 Tl. Through its 6 O, Pu shares edges with 2 Fe, and corners with 8 Tl.", "The formation energy is relative to hcp Tl, ferromagnetic bcc Fe, distorted δ-Pu (not its usual form, antiferromagnetic in r²SCAN, unlike the real metal) and O₂ molecules.", "The magnetic order is undecided, since the lowest states are too close to rank with confidence.", "The gap depends on the order: in r²SCAN and on the same k-points, another state, with opposed spins and no net moment, has a gap that is 0.15 eV wider.", "The band gap is indirect, from the zone-boundary point k = (0.5, 0, 0) to the zone-boundary point k = (0.5, 0.5, 0). Both edges of the gap belong to the majority spin. The least direct gap within one spin lies at the zone-boundary point k = (0.5, 0.5, 0). r²SCAN puts the filled 5f levels of plutonium too high and the empty ones too low, so the real gap may be much wider than r²SCAN's, as it was by 1.5 to 2 eV in our tests of three dioxides. Here k is in the reciprocal axes of the conventional cell."]}, "run_times": {"relaxation_and_ground_state": ["The learned potential PET-OMat, first guess at the structure, which DFT may not use (12 atoms): 13 s on 4 vCPUs (AMD EPYC).", "r²SCAN single point, 3 runs (12 atoms): from 30 s (120 k-points, light settings) to 57 s (60 k-points, spin-polarised) on 4 vCPUs (Intel Xeon), summing to 2.2 min.", "r²SCAN single point, 36 runs (spin-polarised): from 9 s (12 atoms, 120 k-points, light settings) to 2.1 min (48 atoms, 40 k-points, light settings) on 16 vCPUs, summing to 28 min.", "r²SCAN relaxation, 3 runs (12 atoms, spin-polarised): from 60 s (96 k-points, 8 steps) to 14 min (240 k-points, 27 steps) on 16 vCPUs, summing to 20 min.", "r²SCAN single point with band energies, 3 runs (12 atoms, spin-polarised): from 17 s (72 k-points, bands at 18 k-points) to 51 s (256 k-points, bands at 60 k-points) on 16 vCPUs, summing to 1.9 min.", "r²SCAN+SOC single point with band energies, 2 runs (12 atoms, 72 k-points): 1.7 min (bands at 18 k-points) and 8.3 min (with a search for the band edges over many further k-points) on 16 vCPUs (Intel Xeon).", "Together these used 16 vCPU-hours."]}}